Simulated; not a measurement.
{"formula": "MgHf2Ag", "space_group": "P4mm", "property": "relaxed structure and formation energy", "method": {"name": "r²SCAN", "program": "dft", "known_error": "On alloys and other crystals with few anions or none in our tests, it missed measured formation enthalpies by 0.05 eV per atom and volumes by 1.5% on average. Its competing phases and elements may have used any of our builds. Put on one zero, their energies agreed within 0.13 meV per atom in nine of ten, but about one magnetic run in fifty ended in another state."}, "notes": ["A learned potential took the relaxation's first steps, and DFT finished it. No distortion of lower symmetry was looked for, except any that an order of spins or orbitals brings, so the crystal may be unstable against one.", "The values with spin–orbit coupling rest on a further run, with no atom moved. All the others leave it out.", "The hull is built from a list of measured and predicted phases of these elements, in the same method. Most of those were relaxed by a learned potential and then loosely by DFT, which in a few left the potential's cell as it was.", "In our tests the cohesive energies of 22 transition metals missed by 0.4 eV per atom on average, and a compound carries its elements' errors in proportion.", "The states at the Fermi level are averaged over about 0.1 eV.", "A label such as Hf1 counts that element's sites, in the structure's order.", "The formation energy is relative to hcp Mg, hcp Hf and fcc Ag.", "Our list of phases has no other structure of this formula, so none was compared."], "values": {"formation_energy_eV_per_atom": -0.098, "energy_above_hull_meV_per_atom": 8, "cohesive_energy_eV_per_atom": 4.42, "band_gap_eV": 0.0, "states_at_fermi_level_per_eV_per_atom": 0.31, "unenhanced_sommerfeld_coefficient_mJ_per_K2_per_mol_of_atoms": 0.74, "density_g_per_cm3": 9.85, "volume_Å3_per_atom": 20.62, "magnetic_order": "none", "formation_energy_with_spin_orbit_eV_per_atom": -0.097, "band_gap_with_spin_orbit_eV": 0.0, "states_at_fermi_level_with_spin_orbit_per_eV_per_atom": 0.32, "dimensions_of_bonding": 3, "is_polar": true, "nearest_neighbours_Å": {"Mg–Ag": 2.84, "Hf–Ag": 3.0, "Hf–Hf": 3.05}, "neighbours": {"Mg": "4 Ag at 2.84 Å, 4 Mg at 3.18 Å and 4 Hf at 3.28 Å", "Hf1": "4 Ag at 3.00 Å and 8 Hf (4 at 3.05 and 4 at 3.18 Å) [cuboctahedron]", "Hf2": "8 Hf (4 at 3.05 and 4 at 3.18 Å) and 4 Mg at 3.28 Å [cuboctahedron]", "Ag": "4 Mg at 2.84 Å, 4 Hf at 3.00 Å and 4 Ag at 3.18 Å [cuboctahedron]"}, "lowest_mixture_of_other_formulas": [{"formula": "MgAg", "space_group": "Pm-3m", "share_of_atoms": 0.5, "formation_energy_eV_per_atom": -0.211, "structure_is_from": "the Materials Project"}, {"formula": "Hf", "share_of_atoms": 0.5}], "energy_above_that_mixture_meV_per_atom": 8}, "structure": {"cell": {"a": 3.176, "c": 8.177}, "sites": [["Mg", "1a", 0, 0, 0], ["Hf", "1a", 0, 0, 0.4558], ["Hf", "1b", 0.5, 0.5, 0.7077], ["Ag", "1b", 0.5, 0.5, 0.2128]], "relaxed_in": "r²SCAN", "before_relaxation": {"source": "a calculated one from the Alexandria database", "space_group": "P4mm", "cell": {"a": 3.186, "c": 8.227}, "sites": [["Mg", "1a", 0, 0, 0], ["Hf", "1a", 0, 0, 0.461], ["Hf", "1b", 0.5, 0.5, 0.7112], ["Ag", "1b", 0.5, 0.5, 0.2159]]}}, "notes_on_the_results": {"notes": ["No lower state came from starting with parallel spins."]}, "run_times": {"relaxation_and_ground_state": ["The learned potential PET-MAD, first guess at the structure, which DFT may not use (4 atoms): 13 s on 4 vCPUs (AMD EPYC).", "r²SCAN single point, 4 runs (4 atoms): from 9 s (100 k-points, spin-polarised) to 13 s (384 k-points, spin-polarised, light settings) on 4 vCPUs (AMD EPYC), summing to 44 s.", "r²SCAN relaxation (4 atoms, 432 k-points, 5 steps): 23 s on 4 vCPUs (AMD EPYC).", "r²SCAN relaxation (4 atoms, 2,560 k-points, 5 steps): 16 s on 16 vCPUs (AMD EPYC).", "r²SCAN single point with band energies (4 atoms, 576 k-points, bands at 247 k-points): 23 s on 4 vCPUs (AMD EPYC).", "r²SCAN single point with density of states (4 atoms, 2,000 k-points): 25 s on 4 vCPUs (AMD EPYC).", "r²SCAN+SOC single point with density of states (4 atoms, 2,000 k-points): 35 s on 16 vCPUs (AMD EPYC).", "Together these used 22 vCPU-minutes."]}}